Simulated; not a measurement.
{"material": "Pm-3m ThRh₃(111) on P-3m1 Sc₂C(0001)", "family": "joints between two conductors", "design": {"substrate": "Sc2C", "film": "ThRh3", "fit": 1}, "method": "One abrupt interface between two stoichiometric slabs in vacuum, at 0 K, with the film strained to the substrate. Each crystal was relaxed beforehand in r²SCAN+rVV10 in VASP. The learned potential PET-MAD ranked its faces and endings, and with D3 chose the arrangement, and but for a ferromagnet set the film's thinning and inner displacements and each slab's far face, which DFT holds as they are. r²SCAN+rVV10 in our DFT code (PAW, 480 eV, dipole correction) relaxed up to 6 Å on each side of the interface, and the same atoms of each slab alone, for up to three pairs of endings. The values are those of the pair with the highest work of separation less what its two cuts cost in the potential.", "check_against_measurements": {"summary": "The works were compared with published values for 30 pairs. The 6 pairs of solid elements, whose values rest on estimated surface energies, were 0.27 J/m² off (root mean square), but the 24 of a metal on a carbide, nitride or boride, mostly measured as liquid drops and then raised by 28% (the median by which the solid metals' calculated surface energies exceed their liquids' measured surface tensions), were 1.3 J/m² too high on average, and their differences hardly beat predicting none (1.15 against 1.26 J/m²). The work functions of 41 faces, nearly all of elements, were 0.31 eV off, and 0.11 eV too low on average. Works between other compounds, and the distance, are unchecked. About a fifth of the library was added after this comparison: most of its magnets, ordered alloys and semimetals, every crystal of over 24 atoms, and those with Pr, Nd or a noble gas.", "properties": {"work of separation": {"bar": "missed, with an error in a change of 1.18 J/m², against a bar of 0.45 and 1.44 for predicting no change", "least_change_taken_as_resolved": "1.45 J/m²"}, "contact potential": {"bar": "missed, with an error in a change of 0.41 eV, against a bar of 0.30 and 0.82 for predicting no change", "least_change_taken_as_resolved": "0.45 eV"}}}, "warnings": ["Nothing tests whether the two crystals would react, or whether this interface could be grown. Other faces, endings or oxygen contents can give very different values."], "substrate": {"formula": "Sc2C", "space_group": "P-3m1", "lattice_lengths_A": [3.322, 3.322, 5.645], "face": "(0001)", "cells_in_the_ending": 1, "outer_planes_before_relaxing": "Sc, C at 1.2 Å, Sc at 2.5 Å", "bare_work_function_eV": 4.23}, "film": {"formula": "ThRh3", "space_group": "Pm-3m", "lattice_lengths_A": [4.095, 4.095, 4.095], "face": "(111)", "cells_in_the_ending": 1, "outer_planes_before_relaxing": "ThRh₃, ThRh₃ at 2.4 Å", "bare_work_function_eV": 3.92}, "fit": "1 cell of ThRh₃(111) on 3 of Sc₂C(0001), with [1-10] along [1-100], in 28.7 Å² and 47 atoms; the film is strained by −0.6% and −0.6% in the plane and +0.6% along its normal", "values": {"work_of_separation_J_per_m2": 3.32, "shortest_distance_across_A": 2.63, "contact_potential_eV": -0.31}, "standard_errors": {}, "definitions": {"work_of_separation_J_per_m2": "The energy to part the interface into two relaxed slabs, with the film still strained.", "shortest_distance_across_A": "The shortest distance between an atom of the substrate and one of the film.", "contact_potential_eV": "The film's work function less the substrate's, on the bare faces that join."}, "search": ["the learned potential PET-MAD, with D3's dispersion, relaxed 32 placings, and has a work of separation of 3.69 J/m² for this one", "Sc₂C ends, before relaxing and in one cell of its face, in Sc, C at 1.2 Å, Sc at 2.5 Å", "ThRh₃ ends, before relaxing and in one cell of its face, in ThRh₃, ThRh₃ at 2.4 Å"], "other_endings": [], "bonding": "shortest distance across 2.63 Å (Rh–Sc, the film's atom first); contacts within 1.17 times their covalent radii and 0.7 Å of both atoms' shortest: Rh–Sc 24.4 per nm² at 2.63–3.28 Å, Th–Sc 3.5 per nm² at 2.99 Å", "structure": {"cell_A": [[0.0, 5.754, 0.0], [-4.983, -2.877, 0.0], [0.0, 0.0, 40.32]], "symbols": "Sc C Sc Sc C Sc Sc C Sc Sc C Sc Sc C Sc Sc C Sc Sc C Sc Sc C Sc Sc C Sc Th Rh Rh Rh Th Rh Rh Rh Th Rh Rh Rh Th Rh Rh Rh Th Rh Rh Rh", "substrate_atoms": 27, "positions_from_the_learned_potential_A": [[-1.65, 0.95, 7.38], [-3.31, -0.01, 8.54], [-3.31, 1.91, 9.81], [-1.66, 0.96, 12.83], [-3.32, -0.0, 14.07], [-3.32, 1.92, 15.3], [-1.68, 1.02, 18.47], [-3.34, 0.04, 19.59], [-3.4, 2.0, 21.0], [-3.31, 3.83, 7.38], [-4.97, 2.87, 8.54], [-4.97, -0.97, 9.81], [-3.32, -1.92, 12.83], [0.0, 0.0, 14.07], [-0.0, 1.92, 15.3], [-3.28, 3.85, 18.45], [-0.01, 0.05, 19.58], [-4.88, -1.0, 20.82], [-4.97, 0.95, 7.38], [-1.65, 2.87, 8.54], [-1.65, 4.79, 9.81], [-4.98, 0.96, 12.83], [-1.66, 2.88, 14.07], [-1.66, 4.8, 15.3], [-0.03, 3.87, 18.47], [-1.64, 2.91, 19.74], [-1.73, -0.87, 20.98], [-4.06, 2.49, 32.94], [-1.58, 3.95, 32.75], [-1.59, 1.01, 32.75], [-4.01, -0.39, 32.75], [-0.73, 2.49, 30.49], [-3.24, 1.07, 30.48], [-3.24, -1.85, 30.48], [-0.71, -0.39, 30.48], [-2.39, -0.39, 28.13], [-4.88, -1.83, 28.13], [-4.88, 1.05, 28.13], [-2.39, 2.49, 28.13], [-4.03, 2.49, 25.73], [-1.57, 3.95, 25.76], [-1.56, 1.04, 25.77], [-4.05, -0.39, 25.77], [-0.79, 2.52, 23.59], [-3.08, 0.82, 23.33], [-3.19, 3.89, 23.19], [-0.6, 5.33, 23.28]], "relaxed_positions_A": [[-1.65, 0.95, 7.38], [-3.31, -0.01, 8.54], [-3.31, 1.91, 9.81], [-1.66, 0.96, 12.83], [-3.32, 0.0, 14.07], [-3.32, 1.92, 15.3], [-1.8, 1.08, 18.54], [-3.45, 0.1, 19.67], [-3.5, 2.08, 21.11], [-3.31, 3.83, 7.38], [-4.97, 2.87, 8.54], [-4.97, -0.97, 9.81], [-3.32, -1.92, 12.83], [0.0, 0.0, 14.07], [0.0, 1.92, 15.3], [-3.4, 3.93, 18.52], [-0.11, 0.13, 19.66], [-5.03, -0.89, 20.86], [-4.97, 0.95, 7.38], [-1.65, 2.87, 8.54], [-1.65, 4.79, 9.81], [-4.98, 0.96, 12.83], [-1.66, 2.88, 14.07], [-1.66, 4.8, 15.3], [-0.12, 3.96, 18.54], [-1.75, 2.98, 19.74], [-1.83, -0.81, 21.07], [-3.96, 2.41, 33.06], [-1.49, 3.87, 32.87], [-1.5, 0.93, 32.87], [-3.92, -0.47, 32.87], [-0.64, 2.41, 30.62], [-3.14, 0.99, 30.6], [-3.14, -1.93, 30.6], [-0.62, -0.47, 30.6], [-2.3, -0.47, 28.26], [-4.79, -1.91, 28.26], [-4.79, 0.97, 28.26], [-2.3, 2.41, 28.25], [-3.94, 2.41, 25.78], [-1.48, 3.88, 25.9], [-1.47, 0.95, 25.91], [-3.93, -0.46, 25.92], [-0.65, 2.42, 23.76], [-3.01, 0.81, 23.39], [-3.08, 3.84, 23.3], [-0.54, 5.26, 23.34]], "largest_force_eV_per_A": 0.036}, "run_times": ["structure search with the learned potential PET-MAD and D3 (47 atoms): 95 s on 16 vCPUs (AMD EPYC).", "r²SCAN+rVV10 relaxation of a slab in our DFT code, 2 runs (20 to 47 atoms): 26 to 221 s each on 16 vCPUs (AMD EPYC, Intel Xeon).", "r²SCAN+rVV10 single point of a slab in our DFT code, 2 runs (20 to 47 atoms): 35 to 230 s each on 16 vCPUs (AMD EPYC).", "r²SCAN+rVV10 relaxation of a slab in our DFT code (27 atoms): 75 s on 16 vCPUs (AMD EPYC).", "r²SCAN+rVV10 single point of a slab in our DFT code (27 atoms): 112 s on 16 vCPUs (Intel Xeon)."]}